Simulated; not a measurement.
{"material": "amorphous SiO₂/largely crystalline HfO₂ with an oxide layer of 50% Ba and 50% Ta", "family": "dipole layers between amorphous silica and largely crystalline hafnia", "design": {"dopant": "Ta", "codopant": "Ba", "share": 50}, "added_cations_1e14_per_cm2": {"Ba": 3.63, "Ta": 3.63}, "method": "Learned potentials made this structure. NEP89 quenched the two films, and PET-MAD relaxed them, and then, with every mass set to 25 u, melted the middle of the stack at 5000 K, held it at 3200 K for 4.5 ps, cooled it to 1400 K in 9 ps and then to 100 K, and relaxed it. r²SCAN at 500 eV (PAW, Γ point, dipole correction) then relaxed it for up to 12 steps, towards 0.12 eV/Å. Atoms tagged 0 stayed where the potentials put them, and those tagged 2 moved as one body. The undoped stacks' and crystalline oxides' values were calculated beforehand in the DFT code, with the same PAW files. A threshold shift is the vacuum step of a blank, which is the same stack with a layer of HfO₂, less this stack's.", "check_against_measurements": "This method missed its check: for six elements, differences between mean shifts were 0.32 V off, where 0.25 was allowed and predicting no change gives 0.44. That supports a large change's direction, and not its size. The other quantities are unchecked. No measured shift was compared for Ba.", "limits": "There is no silicon channel, gate metal or fixed charge, and the layer was put at the interface by hand. The potentials have no explicit long-range electrostatics. PET-MAD's energies favour large dipoles more than r²SCAN's do, so it probably exaggerates differences between layers. The slab's free faces can set its gap. The melt's height is fixed by an assumed volume for each oxide, which the added thickness mostly repeats.", "note": "This is one small glass. Its step scatters from glass to glass by 0.6 to 1.2 V, depending on the layer, so only the mean of many is a prediction. A state's shares are as the DFT code divides it among the atoms, and another division would give other shares.", "zero_of_the_shifts": "The blank only adds HfO₂ to HfO₂, which should shift nothing, yet its vacuum step lies 0.26 ± 0.05 V from that of the stack with no layer, for an unknown cause. So the zero of these shifts is unsure by about that much, and those from the blank were mostly more negative than the measured ones.", "threshold_shift_of_all_cells_V": {"mean": -0.731, "standard_error": 0.082, "cells": 128, "mean_from_the_stack_with_no_layer": -0.466}, "r2SCAN": {"vacuum_step_hafnia_less_silica_eV": -0.448, "slab_gap_eV": 3.77, "highest_filled_state_shares": {"O": 0.94, "Si": 0.05, "Hf": 0.0, "Ta": 0.0, "Ba": 0.01}, "lowest_empty_state_shares": {"O": 0.36, "Si": 0.0, "Hf": 0.2, "Ta": 0.43, "Ba": 0.0}, "threshold_shift_V": -0.006, "largest_force_left_eV_per_angstrom": 0.025, "dopants": {"Ba": {"effective_coordination_number": 5.54, "oxygen_bond_angstrom": 2.739, "share_of_its_oxygens_on_Si": 0.5, "share_of_its_oxygens_on_Hf": 0.5}, "Ta": {"effective_coordination_number": 4.83, "oxygen_bond_angstrom": 1.934, "share_of_its_oxygens_on_Si": 0.1, "share_of_its_oxygens_on_Hf": 0.86}}, "Si_O_Si_bridges": 44, "oxygens_on_one_Si": 8, "O_O_bonds": 0}, "structure_from_the_learned_potentials": {"cell_angstrom": [10.5, 10.5, 30.0], "elements": "O O Si Si Si O O O Si O O Si O O Si O Si O Si Si O O O O O Si O Si O O O O Si O Si Si O O Si O O O O Si O O O O O O Si O O Si O O O O O O Si O Si O Si Si O O O Si Si O O O O O O O Hf O O Hf O Hf O Hf Hf O Hf O Hf Hf O O Hf O O O Hf O O O O O O Hf O O Hf O O Hf O O Hf O Hf O Hf O Hf Hf Hf O Hf O Hf O O O Hf O O O O O O O O O Hf O O Hf O O Ta Ba O Ta Ba Ba O O Ta Ta O O O O O O O O O Ba", "tags": "1110001110011001101110100001111000000010001001111010111100111110101110002211112111212211122112112221222112211121111121111221221112121211221111121111111111111111111111", "positions_angstrom": [[6.21, 0.447, 11.088], [9.644, 0.699, 10.523], [1.256, 6.613, 11.034], [5.177, 0.056, 6.921], [10.236, 8.836, 7.307], [8.065, 0.122, 8.62], [3.838, 5.286, 12.873], [3.12, 9.412, 9.479], [7.095, 3.628, 14.376], [1.141, 4.42, 7.7], [4.697, 5.555, 5.74], [2.433, 4.437, 12.879], [8.006, 2.347, 14.428], [2.021, 5.082, 5.335], [1.091, 3.98, 6.134], [2.614, 7.445, 11.07], [5.34, 10.175, 12.242], [6.965, 6.523, 6.883], [9.027, 9.967, 9.72], [4.791, 5.41, 9.423], [1.022, 6.206, 9.468], [5.476, 10.496, 8.484], [8.359, 6.651, 9.357], [4.266, 1.364, 6.522], [8.49, 2.088, 6.891], [3.159, 6.142, 5.866], [2.283, 10.496, 5.55], [5.666, 1.118, 9.68], [1.348, 5.329, 11.993], [1.858, 0.869, 10.859], [4.665, 7.068, 9.472], [9.384, 10.019, 6.511], [2.674, 8.983, 6.064], [4.204, 9.258, 6.641], [2.622, 1.268, 6.534], [8.585, 3.684, 6.547], [8.774, 4.814, 7.728], [2.877, 6.382, 7.453], [2.794, 0.501, 9.507], [6.706, 0.15, 6.314], [2.934, 7.616, 5.182], [1.292, 8.655, 6.895], [2.866, 3.118, 11.955], [8.154, 0.487, 7.042], [1.854, 2.555, 5.955], [8.318, 8.855, 10.677], [3.267, 4.818, 9.417], [5.9, 9.888, 13.683], [5.561, 5.036, 10.825], [9.471, 7.399, 7.114], [5.371, 5.15, 12.481], [7.084, 4.106, 5.956], [8.232, 6.237, 11.834], [2.77, 1.544, 12.147], [6.522, 2.382, 9.351], [8.566, 7.634, 14.044], [10.009, 3.853, 5.701], [5.543, 4.683, 8.104], [4.769, 8.842, 11.477], [10.382, 7.454, 11.3], [8.829, 7.317, 10.778], [6.151, 6.395, 13.197], [3.831, 8.201, 10.346], [2.164, 1.002, 8.094], [7.779, 6.396, 13.438], [2.068, 5.464, 8.516], [1.665, 1.158, 13.286], [4.049, 1.432, 9.929], [6.157, 3.792, 12.999], [8.352, 6.4, 7.746], [6.032, 5.204, 6.63], [10.206, 9.215, 8.887], [9.334, 3.305, 23.173], [1.828, 10.165, 22.555], [9.487, 1.546, 21.11], [6.908, 0.806, 19.994], [0.571, 6.9, 15.55], [9.731, 10.378, 19.224], [3.27, 8.566, 23.003], [10.006, 6.766, 19.345], [7.504, 6.709, 19.501], [8.774, 8.435, 19.424], [9.912, 8.649, 24.818], [5.927, 3.778, 21.904], [1.858, 1.57, 24.48], [3.039, 1.529, 22.817], [0.078, 8.438, 14.232], [5.017, 5.748, 21.936], [5.894, 3.18, 17.573], [4.088, 3.347, 22.969], [8.645, 1.386, 22.969], [0.424, 0.016, 20.946], [1.87, 8.527, 17.466], [6.769, 4.721, 23.714], [5.882, 0.03, 21.793], [9.989, 3.278, 19.314], [9.725, 6.999, 22.932], [7.171, 7.712, 24.745], [5.896, 6.585, 23.793], [4.448, 9.528, 17.699], [9.839, 10.14, 22.678], [1.463, 3.521, 22.68], [1.939, 8.617, 24.633], [7.604, 8.914, 21.081], [0.024, 8.559, 20.774], [0.585, 6.892, 24.393], [1.682, 6.781, 22.695], [1.728, 1.692, 20.994], [6.041, 7.392, 20.774], [2.445, 5.096, 20.954], [1.851, 4.996, 24.703], [2.983, 1.451, 19.185], [7.721, 4.43, 21.164], [2.046, 1.098, 17.411], [8.659, 1.729, 18.91], [5.199, 9.28, 20.104], [8.678, 5.209, 22.934], [7.596, 3.626, 18.497], [0.966, 3.542, 20.656], [5.072, 3.937, 19.994], [1.049, 6.839, 20.746], [2.982, 5.142, 22.994], [0.47, 3.354, 24.374], [4.576, 6.771, 19.332], [8.341, 8.508, 23.34], [9.854, 1.388, 24.661], [0.539, 10.318, 17.463], [10.228, 5.139, 21.159], [4.25, 1.21, 21.003], [7.338, 10.302, 23.337], [3.253, 8.463, 18.972], [9.875, 5.179, 24.714], [2.027, 10.124, 19.528], [5.355, 8.357, 22.556], [7.378, 6.814, 22.352], [2.834, 8.061, 21.006], [3.9, 6.732, 24.055], [4.266, 10.49, 23.241], [4.714, 1.638, 18.215], [9.952, 5.286, 17.471], [8.829, 5.038, 19.416], [6.704, 1.986, 22.384], [2.371, 3.424, 19.141], [0.646, 10.238, 24.267], [8.08, 4.987, 14.245], [7.299, 9.203, 18.119], [3.732, 5.014, 19.232], [10.37, 3.449, 15.492], [2.018, 6.468, 18.836], [0.018, 0.917, 12.237], [3.174, 9.938, 15.009], [8.098, 3.502, 10.746], [9.875, 2.549, 12.489], [0.357, 9.893, 15.551], [5.978, 10.432, 18.513], [0.449, 6.919, 17.388], [1.758, 8.582, 13.464], [9.76, 8.394, 17.509], [7.0, 1.296, 17.463], [9.677, 1.367, 17.238], [6.17, 3.673, 15.709], [4.05, 0.688, 12.559], [4.306, 4.531, 17.565], [9.637, 10.144, 13.211], [1.884, 4.04, 14.28], [7.86, 10.442, 15.204]]}, "structure_after_r2SCAN": {"cell_angstrom": [10.5, 10.5, 30.0], "elements": "O O Si Si Si O O O Si O O Si O O Si O Si O Si Si O O O O O Si O Si O O O O Si O Si Si O O Si O O O O Si O O O O O O Si O O Si O O O O O O Si O Si O Si Si O O O Si Si O O O O O O O Hf O O Hf O Hf O Hf Hf O Hf O Hf Hf O O Hf O O O Hf O O O O O O Hf O O Hf O O Hf O O Hf O Hf O Hf O Hf Hf Hf O Hf O Hf O O O Hf O O O O O O O O O Hf O O Hf O O Ta Ba O Ta Ba Ba O O Ta Ta O O O O O O O O O Ba", "tags": "1110001110011001101110100001111000000010001001111010111100111110101110002211112111212211122112112221222112211121111121111221221112121211221111121111111111111111111111", "positions_angstrom": [[6.168, 0.494, 11.1], [9.64, 0.719, 10.507], [1.221, 6.647, 11.012], [5.177, 0.056, 6.921], [10.236, 8.836, 7.307], [8.065, 0.122, 8.62], [3.729, 5.353, 12.836], [3.081, 9.433, 9.468], [6.912, 3.752, 14.376], [1.141, 4.42, 7.7], [4.697, 5.555, 5.74], [2.345, 4.474, 12.866], [7.832, 2.485, 14.466], [2.021, 5.082, 5.335], [1.091, 3.98, 6.134], [2.586, 7.471, 11.068], [5.274, 10.197, 12.221], [6.965, 6.523, 6.883], [9.029, 9.976, 9.716], [4.762, 5.429, 9.392], [1.022, 6.236, 9.441], [5.476, 10.496, 8.484], [8.322, 6.661, 9.348], [4.266, 1.364, 6.522], [8.49, 2.088, 6.891], [3.159, 6.142, 5.866], [2.283, 10.496, 5.55], [5.651, 1.136, 9.667], [1.282, 5.341, 11.939], [1.822, 0.913, 10.836], [4.612, 7.084, 9.429], [9.384, 10.019, 6.511], [2.674, 8.983, 6.064], [4.204, 9.258, 6.641], [2.622, 1.268, 6.534], [8.585, 3.684, 6.547], [8.774, 4.814, 7.728], [2.877, 6.382, 7.453], [2.775, 0.524, 9.515], [6.706, 0.15, 6.314], [2.934, 7.616, 5.182], [1.292, 8.655, 6.895], [2.816, 3.149, 11.971], [8.154, 0.487, 7.042], [1.854, 2.555, 5.955], [8.288, 8.879, 10.666], [3.254, 4.802, 9.405], [5.788, 9.905, 13.675], [5.507, 5.077, 10.802], [9.471, 7.399, 7.114], [5.258, 5.219, 12.438], [7.084, 4.106, 5.956], [8.15, 6.284, 11.831], [2.699, 1.573, 12.138], [6.513, 2.39, 9.318], [8.372, 7.752, 13.994], [10.009, 3.853, 5.701], [5.543, 4.683, 8.104], [4.758, 8.863, 11.421], [10.328, 7.453, 11.262], [8.776, 7.334, 10.765], [6.011, 6.49, 13.128], [3.796, 8.217, 10.317], [2.164, 1.002, 8.094], [7.625, 6.489, 13.404], [2.068, 5.464, 8.516], [1.596, 1.196, 13.279], [4.037, 1.455, 9.902], [6.039, 3.87, 12.958], [8.352, 6.4, 7.746], [6.032, 5.204, 6.63], [10.206, 9.215, 8.887], [8.851, 3.489, 23.058], [1.345, 10.349, 22.439], [9.044, 1.749, 21.001], [6.463, 0.984, 19.878], [0.296, 7.0, 15.49], [9.276, 10.56, 19.116], [2.787, 8.75, 22.888], [9.53, 6.931, 19.243], [7.025, 6.901, 19.381], [8.316, 8.617, 19.298], [9.429, 8.833, 24.703], [5.438, 3.958, 21.799], [1.376, 1.754, 24.364], [2.556, 1.713, 22.701], [-0.151, 8.55, 14.188], [4.542, 5.937, 21.829], [5.45, 3.363, 17.454], [3.605, 3.531, 22.854], [8.162, 1.57, 22.854], [-0.046, 0.201, 20.837], [1.454, 8.676, 17.423], [6.286, 4.905, 23.599], [5.407, 0.217, 21.688], [9.517, 3.47, 19.184], [9.242, 7.183, 22.817], [6.688, 7.896, 24.629], [5.413, 6.769, 23.678], [4.019, 9.706, 17.585], [9.356, 10.324, 22.563], [0.98, 3.705, 22.565], [1.456, 8.801, 24.518], [7.139, 9.089, 20.954], [-0.431, 8.742, 20.648], [0.102, 7.076, 24.278], [1.199, 6.965, 22.579], [1.262, 1.879, 20.875], [5.567, 7.566, 20.664], [1.968, 5.274, 20.841], [1.368, 5.18, 24.587], [2.545, 1.664, 19.085], [7.229, 4.621, 21.05], [1.642, 1.316, 17.304], [8.226, 1.905, 18.769], [4.737, 9.473, 19.982], [8.195, 5.393, 22.819], [7.114, 3.808, 18.408], [0.476, 3.718, 20.55], [4.569, 4.132, 19.891], [0.572, 7.009, 20.634], [2.499, 5.326, 22.879], [-0.013, 3.538, 24.259], [4.096, 6.948, 19.22], [7.858, 8.692, 23.224], [9.371, 1.572, 24.546], [0.196, 10.479, 17.403], [9.742, 5.317, 21.06], [3.792, 1.412, 20.901], [6.855, 10.486, 23.222], [2.839, 8.655, 18.888], [9.392, 5.363, 24.599], [1.569, 10.338, 19.396], [4.872, 8.541, 22.441], [6.895, 7.004, 22.239], [2.357, 8.256, 20.89], [3.417, 6.916, 23.939], [3.783, 10.674, 23.126], [4.287, 1.819, 18.123], [9.459, 5.47, 17.339], [8.328, 5.219, 19.32], [6.224, 2.167, 22.272], [1.889, 3.608, 19.024], [0.163, 10.422, 24.152], [7.901, 5.107, 14.254], [6.873, 9.404, 17.984], [3.234, 5.186, 19.084], [10.195, 3.565, 15.467], [1.535, 6.568, 18.718], [-0.062, 0.951, 12.249], [2.98, 9.944, 14.963], [8.015, 3.519, 10.805], [9.794, 2.581, 12.508], [0.133, 10.019, 15.485], [5.546, 10.628, 18.39], [0.005, 7.054, 17.308], [1.506, 8.677, 13.367], [9.336, 8.561, 17.381], [6.574, 1.486, 17.335], [9.289, 1.508, 17.133], [5.874, 3.856, 15.616], [3.963, 0.685, 12.517], [3.851, 4.694, 17.43], [9.438, 10.243, 13.172], [1.77, 4.114, 14.264], [7.657, 10.545, 15.232]]}, "run_times": ["melt and quench of 2 cells with the learned potential PET-MAD, 64 runs (166 atoms): 1,967 to 9,373 s each on 4 vCPUs (AMD EPYC, Intel Xeon).", "r²SCAN relaxation, 128 runs (166 atoms): 128 to 1,095 s each on 16 vCPUs (AMD EPYC, Intel Xeon).", "HSE06 single point, 4 runs (166 atoms): 546 to 1,048 s each on 16 vCPUs (AMD EPYC, Intel Xeon)."]}